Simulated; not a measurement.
{"formula": "Bi2Ga4O9", "space_group": "Pbam", "property": "the thermal expansion, the Grüneisen parameter, and the volume and bulk modulus when warm", "method": {"name": "quasi-harmonic phonons, starting from the crystal as relaxed in r²SCAN", "program": "The DFT code; the learned potential PET-OMAD; the learned potential PET-MAD; the learned potential PET-OMat", "settings": {"functional": "r2SCAN", "axes": false}, "run_in": "r²SCAN", "in_general": "Phonons at a few wavevectors are calculated with the crystal pulled and pushed, after relaxing it in the chosen functional. Grüneisen's relation gives the expansion, at the volume of 0 K. Further anharmonicity and magnetic disorder are left out. For 50 simple crystals at 300 K, PBEsol and r²SCAN were typically 5–10% off measurement, and one time in ten a quarter off (Adachi, 2009; Corruccini and Gniewek, 1961; others). The DFT code gives the forces and stresses. Our own scripts take the compliance and the phonons by finite differences, and sum over the modes. Learned potentials, on structures that they relaxed, usually guide the choice of wavevectors and swelling."}, "caution": "Some of these results are doubtful; see the notes after them.", "values": {"mean_linear_thermal_expansion_at_300_K_by_r²SCAN_in_10⁻⁶/K": null, "mean_linear_thermal_expansion_from_300_to_1000_K_by_r²SCAN_in_10⁻⁶/K": null, "mean_Grüneisen_parameter_at_300_K_by_r²SCAN": null, "thermal_pressure_coefficient_at_300_K_by_r²SCAN_in_MPa/K": null, "Reuss_bulk_modulus_at_300_K_by_r²SCAN_in_GPa": null, "heat_capacity_at_constant_pressure_at_300_K_by_r²SCAN_in_J/(K·mol_of_atoms)": null, "volume_at_300_K_with_vibrations_by_r²SCAN_in_Å³_per_atom": null, "mean_linear_thermal_expansion_at_300_K_in_the_full_quasi-harmonic_approximation_by_r²SCAN_in_10⁻⁶/K": null, "share_of_the_positive_part_of_the_expansion_at_300_K_that_modes_with_a_negative_Grüneisen_parameter_cancel_by_r²SCAN_in_%": null}, "structure": {"cell": {"a": 7.965, "b": 8.311, "c": 5.906}, "sites": [["Bi", "4g", 0.1748, 0.3297, 0], ["Ga", "4e", 0, 0, 0.2582], ["Ga", "4h", 0.1493, 0.6632, 0.5], ["O", "2d", 0, 0.5, 0.5], ["O", "4g", 0.1473, 0.0685, 0], ["O", "4h", 0.1321, 0.0926, 0.5], ["O", "8i", 0.1301, 0.7929, 0.2433]], "relaxed_in": "r²SCAN", "starting_structure": "a measured one from the Crystallography Open Database"}, "notes_on_the_results": {"notes": ["Thermal expansion, quasi-harmonic to first order, in the DFT code with r²SCAN. The expansion isn't settled, since some modes change so steeply with strain that the approximation fails by 300 K, as it does near a soft mode or in a very anharmonic crystal. The mode most at fault lies at 21 cm⁻¹, with 60% of its kinetic energy on O, and has a Grüneisen parameter of −48.1. Taken at face value it gives a mean linear coefficient of −6.6 × 10⁻⁶/K. The numbers that follow may be far off, and aren't counted as results. The phonons are frozen waves at one special wavevector, in a supercell of 60 atoms, with the crystal pulled and pushed by up to 0.8%. The wavevectors were chosen by the learned potential PET-MAD, which gives 4.9 × 10⁻⁶/K for the mean coefficient, on a structure that the potential relaxed and DFT didn't.", "At 300 K the mean linear coefficient is −6.6 × 10⁻⁶/K. The mean coefficient is −10.0 at 100 K, −7.9 at 200 K, −5.8 at 400 K, −5.4 at 500 K, −5.0 at 700 K, −4.7 at 1000 K and −4.6 at 1300 K, and averages −5.2 from 300 to 1000 K. The modes and the stiffness are kept as at 0 K, so a real crystal's coefficient usually rises further when hot.", "At 300 K the coefficient is the mean Grüneisen parameter, −0.81, times the heat capacity, 2.44 J/(K cm³), over three times the bulk modulus, 100.9 GPa by Reuss's bound, all at the volume that zero-point motion gives at 0 K. The first two multiply to the thermal pressure coefficient, by which the pressure rises at fixed volume: −1.99 MPa/K. The full quasi-harmonic approximation, which lets the crystal soften as it swells, runs away by 300 K. Here the full approximation takes each frequency as a straight line in the strain. In our test on seven cubic crystals, a fifth to a third of its rise over the first-order value came from that simplification.", "The lowest third of the modes, at 124 cm⁻¹ on average and with 37% of their kinetic energy on Bi, have a Grüneisen parameter of −3.11, and add −10.4 × 10⁻⁶/K to the mean coefficient. For the middle third (311 cm⁻¹, 58% on O) those are 0.70 and 2.0, and for the highest (605 cm⁻¹, 94% on O) 1.02 and 1.9. Each parameter may be off by 0.4 or more.", "Modes with a negative Grüneisen parameter, which stiffen as the crystal swells, take 11.7 × 10⁻⁶/K from the mean coefficient, which is more than the rest adds. They lie at 26 cm⁻¹ on average, with 59% of their kinetic energy on O.", "Zero-point motion changes the static crystal's volume by +0.60%, and warming to 300 K by a further −0.76%, which makes 13.01 Å³ per atom. That takes the bulk modulus from the static crystal's 103.0 GPa to 103.5. The heat capacity at 300 K is 19.3 J/(K·mol of atoms) at constant volume, and 19.4 at constant pressure.", "The calculated modes' frequencies follow, in cm⁻¹ at the volume of 0 K, with each one's Grüneisen parameter under an even pressure in brackets. At q = (0, 1/2, 1/2): 2 × 21 (−48), 2 × 58 (−1.90), 2 × 68 (0.15), 2 × 81 (0.81), 2 × 86 (0.39), 2 × 97 (0.72), 2 × 106 (0.02), 2 × 111 (0.62), 2 × 142 (−0.55), 2 × 157 (0.10), 2 × 172 (0.41), 2 × 177 (0.76), 2 × 189 (−0.24), 2 × 191 (0.52), 2 × 202 (0.78), 2 × 204 (−0.53), 2 × 230 (0.92), 2 × 242 (0.69), 2 × 254 (0.67), 2 × 274 (0.71), 2 × 288 (0.23), 2 × 293 (0.71), 2 × 303 (1.14), 2 × 315 (0.68), 2 × 319 (0.65), 2 × 355 (0.44), 2 × 365 (1.10), 2 × 387 (1.11), 2 × 406 (1.24), 2 × 425 (1.08), 2 × 431 (1.23), 2 × 477 (1.22), 2 × 483 (0.97), 2 × 487 (1.17), 2 × 539 (1.06), 2 × 543 (0.89), 2 × 566 (0.84), 2 × 582 (0.94), 2 × 624 (1.09), 2 × 665 (0.97), 2 × 674 (1.23), 2 × 676 (0.77), 2 × 696 (0.90), 2 × 777 (1.06), 2 × 859 (0.62). Here q is in the reciprocal axes of the conventional cell.", "In DFT the crystal is stable at the wavevectors that were calculated, near the volume that zero-point motion gives it. It is stable throughout the zone in the learned potential PET-MAD, on a structure that the potential relaxed and DFT didn't. But in the learned potentials PET-OMAD and PET-OMat, which relax the structure in place of DFT, the crystal has imaginary modes of 77i and 108i cm⁻¹ at rest or under a slight strain. None of the distortions that DFT tried, frozen in with nothing relaxed, lowers its energy noticeably. If it has a very soft mode after all, DFT's wavevectors miss what that adds. Left out are defects, melting and other changes of phase, and any anharmonicity beyond the modes' shift with strain."], "on_the_method": {"caveats": ["The full quasi-harmonic approximation, which lets the crystal soften as it swells, runs away by 300 K. Here the full approximation takes each frequency as a straight line in the strain. In our test on seven cubic crystals, a fifth to a third of its rise over the first-order value came from that simplification."]}}, "run_times": {"this_calculation": ["The learned potential PET-OMAD, relaxation, and quasi-harmonic phonons in supercells (30-atom unit cell): 3.4 min on 4 vCPUs (AMD EPYC).", "The learned potential PET-MAD, relaxation, and quasi-harmonic phonons in supercells (30-atom unit cell): 5.3 min on 4 vCPUs (AMD EPYC).", "The learned potential PET-OMat, relaxation, and quasi-harmonic phonons in supercells (30-atom unit cell): 3.4 min on 4 vCPUs (AMD EPYC).", "The learned potential PET-MAD, search for soft phonons and shears in small supercells, with nothing relaxed (30-atom unit cell, 8 irreducible q-points): 91 s on 4 vCPUs (AMD EPYC).", "The learned potential PET-OMat, search for soft phonons and shears in small supercells, with nothing relaxed (30-atom unit cell, 8 irreducible q-points): 72 s on 4 vCPUs (AMD EPYC).", "r²SCAN single point, 30 runs: from 11 s (30 atoms, 120 k-points) to 2.1 min (60 atoms, 18 k-points) on 16 vCPUs, summing to 21 min.", "r²SCAN single point, 35 runs: from 18 s (60 atoms, 12 k-points) to 92 s (30 atoms, 72 k-points) on 4 vCPUs, summing to 22 min.", "Together these used 8.0 vCPU-hours."]}}